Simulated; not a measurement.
{"fragment": "SiHCl2", "formula": "SiHCl2", "face": "W(110)", "about": "Part of a network of reactions for the thermal atomic layer deposition of W on itself. The slab was cut from the crystal at rev-vdW-DF2's lattice (a = 3.172 Å), and is 6.7 Å thick, with its lowest 50% of atoms held. In rev-vdW-DF2's tests of this slab with Cl, CO and an adatom, a finer k-mesh than the energies' moved an energy of adsorption by up to 0.04 eV (2.1%), a wider cell (where the site was the same) by 0.010 eV (0.5%), and more held layers by 0.02 eV (0.8%), where the percentages are of those energies' mean size.", "method": "Plane-wave PAW DFT. rev-vdW-DF2 made the structures and vibrations, from starts that learned potentials proposed, and r²SCAN+rVV10, optB88-vdW and RPBE are single points on those structures. optB88-vdW is close kin to rev-vdW-DF2, so their agreement shows little, and RPBE has no dispersion, so it binds large fragments too weakly. A star marks what is adsorbed. Each fragment is alone in its cell on a clean face, where a film that grows is crowded and rough. Energies are electronic, with no zero-point energy unless they say so. The slab is W64, with its lowest 32 atoms held, in a cell of 1.14 nm² by 25 Å, with a dipole correction. Its k-mesh is 3×3 for structures and 3×3 for energies, which are extrapolated from a Gaussian smearing of 0.2 eV. Each energy had a search for lower electronic states. rev-vdW-DF2's also tested for a magnet, and the other methods have spin only where it found one. Free molecules and solids were relaxed in rev-vdW-DF2 too, in cells and meshes of their own, and each method has one cutoff for them and the slab. Atoms count as bonded within 1.22 times the sum of their covalent radii plus 0.1 Å, and hollows of different stacking aren't told apart. Wavenumbers are with the slab held still, so by the reduced mass the stretch of a bond to one of its atoms is too low, by up to about half where that atom is much the lighter.", "search": "The learned potential PET-MAD relaxed 112 starts, which were made by docking it at random sites. It then tried 64 changes to the lowest. Another learned potential relaxed 144 more starts. DFT relaxed 5 of the proposed structures.", "known_errors": ["Against 9 binding energies of H, O and small molecules on Ru, Rh and Ir, derived from measurements, the mean absolute error was 0.33 eV (29% of the mean size) in rev-vdW-DF2, 0.49 (43%) in r²SCAN+rVV10, 0.33 (29%) in optB88-vdW and 0.29 (25%) in RPBE. In rev-vdW-DF2, all of them were too strong. RPBE's error is mostly that of NH₃ and two alkanes, which it binds too weakly or not at all. In rev-vdW-DF2, 7 differences between them of over 0.2 eV (0.61 on average) were 25% off, and 100% had the right sign. So rev-vdW-DF2 missed our pass mark (0.2 eV and 25%, with differences under 50% off and 85% right in sign). Trends between faces are barely tested. No measured case had a halogen, a precursor or a large ligand, or was on Mo or a compound.", "A random 75 early fragments were searched again, about three times as hard and from another seed. In rev-vdW-DF2 that found a state over 0.1 eV lower (3% of a mean formation energy) in 6 of them, by at most 0.8 eV. The larger ones among them had had about 50 to 65 starts on PET-MAD, where later ones have 112."], "first_starts_that_became_something_else_on_PET-MAD": {"SiHCl* + Cl*": 56, "SiH* + 2 Cl*": 14, "2 Cl* + H* + Si*": 11, "SiCl2* + H*": 3, "others": 1}, "formation_energy_eV": {"reaction": "2 HCl(g) + SiH4(g) → SiHCl2* + 2.5 H2(g)", "rev-vdW-DF2": -3.83, "r²SCAN+rVV10": -4.16, "optB88-vdW": -3.77, "RPBE": -2.86, "range": "1.30 eV, 36% of their mean size (0.39 eV without RPBE)", "signs": "agree"}, "in_rev-vdW-DF2": {"bonded": "Si to 3 W; H to 1 W; Cl to 1 W", "bonds_to_the_slab_Å": {"Si2–W(s)": [2.46, 2.6, 3.11], "H3–W(s)": [1.85], "Cl4–W(s)": [2.57]}, "own_bonds_Å": {"Cl1–Si2": 2.08, "Si2–H3": 1.69, "Si2–Cl4": 2.25}, "bader_charge_e": -0.59, "bader_charges_e": {"Cl1": -0.72, "Si2": 1.36, "H3": -0.55, "Cl4": -0.68}, "work_function_eV": {"clean": 5.02, "with_it": 5.16}, "d_band_centre_of_the_bonded_atoms_when_clean_eV": 0.0, "largest_move_of_a_slab_atom_Å": 0.07, "wavenumbers_cm-1": "53 68 75 122 180 206 243 331 528 559 1146 1516", "poses_and_their_eV_above_it_on_the_structures_mesh": [["Si to 3 W; H to 1 W; Cl to 1 W", 0.0], ["Si to 3 W; H to 1 W; Cl to 1 W", 0.02], ["Cl to 1 W (×2); Si to 3 W", 0.31], ["Cl to 2 W; Si to 2 W; Cl to 1 W", 0.37]], "structure_Å": "Cl1 0.00 0.00 3.98; Si2 -0.08 -0.86 2.09; H3 -1.73 -0.55 1.90; Cl4 -0.47 -3.01 2.62; W(s) -1.65 -0.50 0.05; W(s) -0.69 -3.14 0.06; W(s) 1.19 -0.51 0.02"}, "doubts": ["Some of these results are doubtful; see the notes after them."], "notes_on_the_results": {"doubts": ["In DFT 1 of its 5 starts didn't stay whole, and the lowest of those became SiHCl* + Cl*, so this minimum may be a high and short-lived one, whose energy is no guide to how strongly the face binds it."]}, "run_times": ["a search for a fragment's poses with the learned potential PET-MAD (68 atoms): 284 s on 16 vCPUs (AMD EPYC).", "relaxations with a learned potential, and not DFT (68 atoms): 16 s on one shared H100.", "rev-vdW-DF2 relaxation of a slab, 6 runs (64 to 68 atoms): 78 to 519 s each on 16 vCPUs (AMD EPYC, Intel Xeon).", "rev-vdW-DF2 single point on a slab, with a search for lower electronic states, 3 runs (64 to 68 atoms): 122 to 1,201 s each on 16 vCPUs (AMD EPYC, Intel Xeon).", "r²SCAN+rVV10 single point on a slab, with a search for lower electronic states, 2 runs (64 to 68 atoms): 151 to 329 s each on 16 vCPUs (AMD EPYC, Intel Xeon).", "optB88-vdW single point on a slab, with a search for lower electronic states, 2 runs (64 to 68 atoms): 45 to 80 s each on 16 vCPUs (AMD EPYC, Intel Xeon).", "RPBE single point on a slab, with a search for lower electronic states, 2 runs (64 to 68 atoms): 29 to 120 s each on 16 vCPUs (AMD EPYC, Intel Xeon).", "rev-vdW-DF2 force constants of an adsorbate by finite differences in the DFT code (68 atoms): 850 s on 16 vCPUs (Intel Xeon)."]}